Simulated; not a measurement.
{"formula": "Ca4NBr5", "space_group": "C2/m", "property": "Bader charges", "method": {"name": "r²SCAN+rVV10, with Bader's analysis of the density", "program": "our DFT code", "known_error": "In our tests on over 100 crystals, our DFT code's and VASP's mean charges of an element differed by 0.01 e in the median, and by about 0.3 e at most, in perchlorates, where our DFT code's match a calculation with all the electrons."}, "notes": ["Sites are numbered by element in the order of the structure's list, and are given only where an element's atoms differ by 0.05 e or more.", "A Bader charge is not an oxidation state: in a salt it's usually smaller, and in an alloy it also counts how the atoms share the space.", "Our own script averages the atoms' charges, and gives any maximum of the density on a bond between two like atoms of a non-metal or metalloid to those atoms.", "The remaining notes are on the crystal's structure and ground state.", "The gap of a halide in r²SCAN+rVV10 is typically 25 to 35% too narrow, by our tests."], "values": {"mean_charges_e": {"Ca": 1.49, "N": -2.06, "Br": -0.78}, "charges_of_unlike_sites_e": {"Br1": -0.81, "Br2": -0.79, "Br3": -0.76}, "mean_basin_volumes_Å3": {"Ca": 13.4, "N": 23.7, "Br": 37.0}}, "structure": {"cell": {"a": 17.414, "b": 3.935, "c": 7.899, "beta": 103.95}, "sites": [["Ca", "4i", 0.1446, 0, 0.0797], ["Ca", "4i", 0.5005, 0, 0.2141], ["N", "2a", 0, 0, 0], ["Br", "2c", 0, 0, 0.5], ["Br", "4i", 0.3299, 0, 0.1686], ["Br", "4i", 0.3321, 0, 0.6571]], "relaxed_in": "r²SCAN+rVV10", "starting_structure": "a calculated one from the Alexandria database"}, "ground_state": {"method": "r²SCAN+rVV10", "program": "our DFT code", "energy_above_hull_meV_per_atom": 37, "magnetic_order": "none"}, "run_times": {"this_property": ["Our DFT code, r²SCAN+rVV10 single point with Bader charges (10 atoms, 160 k-points): 17 s on 16 vCPUs (Intel Xeon)."]}}